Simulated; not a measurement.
{"formula": "La2MgSnN", "space_group": "P4/mmm", "property": "relaxed structure and formation energy", "method": {"name": "r²SCAN", "program": "dft", "known_error": "On compounds other than oxides and halides in our tests, it missed measured formation enthalpies by 0.06 eV per atom and volumes by 1.6% on average. Its competing phases and elements may have used any of our builds. Put on one zero, their energies agreed within 0.13 meV per atom in nine of ten, but about one magnetic run in fifty ended in another state."}, "notes": ["A learned potential took the relaxation's first steps, and DFT finished it. No distortion of lower symmetry was looked for, except any that an order of spins or orbitals brings, so the crystal may be unstable against one.", "The values with spin–orbit coupling rest on a further run, with no atom moved. All the others leave it out.", "The hull is built from a list of measured and predicted phases of these elements, in the same method. Most of those were relaxed by a learned potential and then loosely by DFT, which in a few left the potential's cell as it was.", "The states at the Fermi level are averaged over about 0.1 eV.", "Our list of phases has no other structure of this formula, so none was compared."], "values": {"formation_energy_eV_per_atom": -0.982, "energy_above_hull_meV_per_atom": 54, "cohesive_energy_eV_per_atom": 4.51, "band_gap_eV": 0.0, "states_at_fermi_level_per_eV_per_atom": 0.48, "unenhanced_sommerfeld_coefficient_mJ_per_K2_per_mol_of_atoms": 1.12, "density_g_per_cm3": 6.06, "volume_Å3_per_atom": 23.85, "magnetic_order": "none", "formation_energy_with_spin_orbit_eV_per_atom": -0.984, "band_gap_with_spin_orbit_eV": 0.0, "states_at_fermi_level_with_spin_orbit_per_eV_per_atom": 0.48, "dimensions_of_bonding": 3, "is_polar": false, "nearest_neighbours_Å": {"Mg–N": 2.24, "La–N": 2.58, "La–Sn": 3.42}, "neighbours": {"La": "2 N at 2.58 Å (180° apart), 4 Mg at 3.42 Å, 4 Sn at 3.42 Å and 4 La at 3.64 Å", "Mg": "2 N at 2.24 Å (180° apart), 8 La at 3.42 Å and 4 Sn at 3.64 Å", "Sn": "8 La at 3.42 Å and 4 Mg at 3.64 Å [cuboctahedron]", "N": "2 Mg at 2.24 Å (180° apart) and 4 La at 2.58 Å [NMg₂La₄ octahedron]"}, "lowest_mixture_of_other_formulas": [{"formula": "LaMgSn", "space_group": "I4/mmm", "share_of_atoms": 0.6, "formation_energy_eV_per_atom": -0.706, "structure_is_by_analogy": true}, {"formula": "LaN", "space_group": "I4mm", "share_of_atoms": 0.4, "formation_energy_eV_per_atom": -1.531, "structure_is_from": "our own calculations"}], "energy_above_that_mixture_meV_per_atom": 54}, "structure": {"cell": {"a": 5.153, "c": 4.489}, "sites": [["La", "2e", 0, 0.5, 0.5], ["Mg", "1a", 0, 0, 0], ["Sn", "1c", 0.5, 0.5, 0], ["N", "1b", 0, 0, 0.5]], "relaxed_in": "r²SCAN", "before_relaxation": {"source": "a calculated one from the Alexandria database", "space_group": "P4/mmm", "cell": {"a": 5.143, "c": 4.526}, "sites": [["La", "2e", 0, 0.5, 0.5], ["Mg", "1a", 0, 0, 0], ["Sn", "1c", 0.5, 0.5, 0], ["N", "1b", 0, 0, 0.5]]}}, "notes_on_the_results": {"notes": ["The formation energy is relative to double hcp La, hcp Mg, grey Sn and N₂ molecules.", "The LaN in the mixture lies 12 meV per atom below a measured form, which is in space group Fm-3m (COD 1537959).", "No lower state came from starting with parallel or opposed spins."]}, "run_times": {"relaxation_and_ground_state": ["The learned potential PET-MAD, first guess at the structure, which DFT may not use (5 atoms): 11 s on 4 vCPUs (AMD EPYC).", "r²SCAN single point, 12 runs: from 7 s (5 atoms, 256 k-points, light settings) to 16 s (10 atoms, 128 k-points, spin-polarised, light settings) on 4 vCPUs (AMD EPYC), summing to 2.5 min.", "r²SCAN relaxation (5 atoms, 300 k-points, 5 steps): 14 s on 4 vCPUs (AMD EPYC).", "r²SCAN single point with band energies (5 atoms, 360 k-points, bands at 183 k-points): 13 s on 4 vCPUs (AMD EPYC).", "r²SCAN single point with density of states (5 atoms, 224 k-points, 1,792-point k-mesh for the density of states): 10 s on 4 vCPUs (AMD EPYC).", "r²SCAN+SOC single point with density of states (5 atoms, 224 k-points, 1,792-point k-mesh for the density of states): 13 s on 16 vCPUs (AMD EPYC).", "Together these used 17 vCPU-minutes."]}}